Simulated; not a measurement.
{"formula": "TiVCo", "space_group": "Cmcm", "property": "plasma frequency and Fermi velocity", "method": {"name": "r²SCAN", "program": "The DFT code and BoltzTraP2 26.3.1", "known_error": "In our tests on 28 metals, its plasma frequencies missed the measured ones by 13% in the median and were mostly too high, most of all in the magnets Fe and FeSn, at 1.7 and 2.6 times the measured."}, "notes": ["BoltzTraP2 interpolated the bands from 1080 irreducible k-points. The sums over the Fermi surface are at 300 K, without spin–orbit coupling. The plasma frequency is Drude's, unscreened. All electrons are taken to have one mean free path λ, which isn't calculated. Correlations that make electrons heavier are left out.", "These are the figures of the magnetic order that is given, and can change much with that order.", "The remaining notes are on the crystal's structure and ground state.", "r²SCAN puts the magnetic metals Cr, Fe and Co too low in energy beside many of their compounds, so one that has been made can seem unstable, most of all where that element is among its competing phases.", "r²SCAN can give a metal moments that are too large, or that the real one lacks, and can choose the wrong order."], "values": {"plasma_frequency_eV": 3.89, "rms_fermi_velocity_1e5_m_per_s": 3.22, "resistivity_times_mean_free_path_1e-16_ohm_m2": 11.7, "lowest_plasma_frequency_eV": 2.83, "highest_plasma_frequency_eV": 4.5, "resistivity_times_mean_free_path_along_best_axis_1e-16_ohm_m2": 8.65, "resistivity_times_mean_free_path_along_worst_axis_1e-16_ohm_m2": 21.8, "spin_polarisation_of_current_percent": -6}, "structure": {"cell": {"a": 2.954, "b": 13.075, "c": 4.135}, "sites": [["Ti", "4c", 0, 0.0817, 0.25], ["V", "4c", 0, 0.757, 0.25], ["Co", "4c", 0, 0.4127, 0.25]], "relaxed_in": "r²SCAN", "starting_structure": "a calculated one from the Alexandria database"}, "ground_state": {"method": "r²SCAN", "program": "dft", "energy_above_hull_meV_per_atom": 43, "magnetic_order": "ferromagnetic"}, "notes_on_the_results": {"notes": ["The plasma frequency is 4.50 eV along c, 4.13 along a and 2.83 along b, with a root mean square of 3.89.", "The resistivity times λ is 8.65 × 10⁻¹⁶ Ω m² along c, 10.5 along a and 21.8 along b, with a harmonic mean of 11.7.", "The mean plasma frequency is 2.67 eV for the majority spin and 2.83 eV for the minority spin, which add in squares. In these sums the two spins have 0.55 and 0.19 states per eV and atom, with root-mean-square velocities of 2.56 and 4.61 × 10⁵ m/s. With one relaxation time, the current's spin polarisation is 6%, in favour of the minority spin."]}, "run_times": {"this_property": ["r²SCAN single point with band energies, 6 runs (6 atoms, 1,120 k-points, spin-polarised): from 15 s (bands at 429 k-points) to 20 s (bands at 320 k-points) on 16 vCPUs (AMD EPYC), summing to 1.8 min.", "BoltzTraP2, band interpolation and Boltzmann transport, 3 runs (6 atoms): from 8 s (12 bands, 170 irreducible k-points) to 11 s (14 bands, 1,080 irreducible k-points) on 4 vCPUs (AMD EPYC), summing to 27 s.", "Together these used 30 vCPU-minutes."]}}